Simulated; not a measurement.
{"formula": "V5Ga3", "space_group": "I4/mcm", "property": "Bader charges", "method": {"name": "r²SCAN, with Bader's analysis of the density", "program": "our DFT code", "known_error": "In our tests on over 100 crystals, our DFT code's and VASP's mean charges of an element differed by 0.01 e in the median, and by about 0.3 e at most, in perchlorates, where our DFT code's match a calculation with all the electrons."}, "notes": ["Sites are numbered by element in the order of the structure's list, and are given only where an element's atoms differ by 0.05 e or more.", "A Bader charge is not an oxidation state: in a salt it's usually smaller, and in an alloy it also counts how the atoms share the space.", "Our own script averages the atoms' charges, and gives any maximum of the density on a bond between two like atoms of a non-metal or metalloid to those atoms.", "Electrons between the atoms, as in an electride, count as an atom's unless the density has a maximum there.", "The remaining notes are on the crystal's structure and ground state.", "r²SCAN can give a metal moments that are too large, or that the real one lacks, and can choose the wrong order."], "values": {"mean_charges_e": {"V": 0.65, "Ga": -1.08}, "charges_of_unlike_sites_e": {"V1": 0.53, "V2": 0.68, "Ga1": -0.99, "Ga2": -1.12}, "mean_basin_volumes_Å3": {"V": 12.1, "Ga": 17.4}}, "structure": {"cell": {"a": 9.737, "c": 4.762}, "sites": [["V", "4b", 0, 0.5, 0.25], ["V", "16k", 0.0747, 0.2272, 0], ["Ga", "4a", 0, 0, 0.25], ["Ga", "8h", 0.1669, 0.6669, 0]], "relaxed_in": "r²SCAN", "starting_structure": "a calculated one from the Alexandria database"}, "ground_state": {"method": "r²SCAN", "program": "our DFT code", "energy_above_hull_meV_per_atom": 9, "magnetic_order": "antiferromagnetic"}, "notes_on_the_results": {"notes": ["The remaining notes are on the crystal's structure and ground state.", "The crystal's relaxation began in space group C2/m with 16 atoms in the primitive cell, and ended within 0.03 Å of the higher symmetry of space group I4/mcm."]}, "run_times": {"this_property": ["Our DFT code, r²SCAN single point with Bader charges (16 atoms, 375 k-points, spin-polarised): 5.6 min on 16 vCPUs (AMD EPYC)."]}}